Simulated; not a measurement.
{"formula": "KCe2Ag3S6", "space_group": "C2/m", "property": "relaxed structure and formation energy", "method": {"name": "r²SCAN+rVV10", "program": "dft", "known_error": "On compounds with a large volume per atom in our tests, it missed measured formation enthalpies by 0.06 eV per atom and volumes by 1.7% on average. Its competing phases and elements may have used any of our builds. Put on one zero, their energies agreed within 0.13 meV per atom in nine of ten, but about one magnetic run in fifty ended in another state."}, "notes": ["The hull is built from a list of measured and predicted phases of these elements, in the same method. Most of those were relaxed by a learned potential and then loosely by DFT, which in a few left the potential's cell as it was.", "In our tests the cohesive energies of 22 transition metals missed by 0.4 eV per atom on average, and a compound carries its elements' errors in proportion.", "A label such as Ag1 counts that element's sites, in the structure's order.", "The formation energy is relative to bcc K, fcc Ag, fcc Ce and orthorhombic S₈.", "Our list of phases has no other structure of this formula, so none was compared.", "r²SCAN leaves the 4f electron of trivalent Ce at the Fermi level, which can make an insulator a metal. A partly filled 4f shell has several states in r²SCAN, and a calculation can end in one that is up to 0.1 eV per atom above the lowest.", "r²SCAN+rVV10 puts Cu's and Ag's filled d levels too high, so such a compound's gap is typically 0.6 to 1.1 eV too narrow, and can close."], "caution": "Some of these results are doubtful; see the notes after them.", "structure": {"cell": {"a": 15.776, "b": 4.166, "c": 8.566, "beta": 95.41}, "sites": [["K", "2a", 0, 0, 0], ["Ag", "2c", 0, 0, 0.5], ["Ag", "4i", 0.3401, 0, 0.2291], ["Ce", "4i", 0.3363, 0, 0.6696], ["S", "4i", 0.1659, 0, 0.5498], ["S", "4i", 0.1886, 0, 0.1346], ["S", "4i", 0.4982, 0, 0.2725]], "relaxed_in": "r²SCAN+rVV10", "before_relaxation": {"source": "a calculated one from the Alexandria database", "space_group": "C2/m", "cell": {"a": 15.767, "b": 4.206, "c": 9.165, "beta": 95.76}, "sites": [["K", "2a", 0, 0, 0], ["Ag", "2c", 0, 0, 0.5], ["Ag", "4i", 0.3419, 0, 0.2557], ["Ce", "4i", 0.3351, 0, 0.6649], ["S", "4i", 0.1646, 0, 0.5407], ["S", "4i", 0.1917, 0, 0.1555], ["S", "4i", 0.4998, 0, 0.2721]]}}, "values": {"formation_energy_eV_per_atom": -1.214, "energy_above_hull_meV_per_atom": 89, "cohesive_energy_eV_per_atom": 4.35, "band_gap_eV": 0.6, "gap_is_direct": false, "least_direct_gap_eV": 0.62, "density_g_per_cm3": 4.95, "volume_Å3_per_atom": 23.35, "magnetic_order": "none", "dimensions_of_bonding": 3, "is_polar": false, "nearest_neighbours_Å": {"Ag–S": 2.45, "Ce–S": 2.61, "K–S": 3.09}, "neighbours": {"K": "6 S (2 at 3.09 and 4 at 3.13 Å) [KS₆ octahedron, angles 78 to 102°]", "Ag1": "6 S (2 at 2.61 and 4 at 2.85 Å) [AgS₆ octahedron, angles 86 to 94°]", "Ag2": "4 S (1 at 2.45, 1 at 2.49 and 2 at 2.82 Å, the nearest two 169° apart) [AgS₄, with angles of 90, 95, 97 and 169°]", "Ce": "6 S at 2.61 to 2.80 Å [CeS₆ octahedron, angles 79 to 100°]", "S1": "3 Ag (1 at 2.61 and 2 at 2.82 Å) and 3 Ce (1 at 2.79 and 2 at 2.80 Å)", "S2": "1 Ag at 2.45 Å, 2 Ce at 2.73 Å and 1 K at 3.09 Å", "S3": "3 Ag (1 at 2.49 and 2 at 2.85 Å), 1 Ce at 2.61 Å and 2 K at 3.13 Å"}, "shortest_distances_of_other_pairs_Å": {"Ag–Ce": 3.65, "Ag–Ag": 3.87, "K–Ag": 3.93}, "lowest_mixture_of_other_formulas": [{"formula": "KAg5S3", "space_group": "P-62c", "share_of_atoms": 0.429, "formation_energy_eV_per_atom": -0.383, "structure_is_from": "the Materials Project"}, {"formula": "Ce3S5", "space_group": "Pnma", "share_of_atoms": 0.286, "formation_energy_eV_per_atom": -2.321, "structure_is_by_analogy": true}, {"formula": "KCe2S6", "space_group": "Immm", "share_of_atoms": 0.214, "formation_energy_eV_per_atom": -1.72, "structure_is_by_analogy": true}, {"formula": "KCeAgS3", "space_group": "Cmcm", "share_of_atoms": 0.071, "formation_energy_eV_per_atom": -1.509, "structure_is_by_analogy": true}], "energy_above_that_mixture_meV_per_atom": 89}, "notes_on_the_results": {"notes": ["DFT reaches this structure both by itself and after a learned potential has taken the relaxation's first steps. No distortion of lower symmetry was looked for, except any that an order of spins or orbitals brings, so the crystal may be unstable against one.", "With a gap as narrow as this crystal's, r²SCAN+rVV10 can put the wrong valley lowest, as it does in Ge.", "Through its 6 S, Ag1 shares edges with 6 Ag and 4 Ce, and corners with 2 Ce. Through its 4 S, Ag2 shares edges with 2 Ag and 3 Ce, and corners with 2 Ag (Ag–S–Ag 95°) and 3 Ce. Through its 6 S, Ce shares edges with 5 Ag and 4 Ce, and corners with 4 Ag. That count leaves out K.", "No moments survive from a start with parallel spins.", "The band gap is indirect, from the zone-boundary point k = (1, 0, −0.5) to Γ. The least direct gap lies at the zone-boundary point k = (1, 0, −0.5). Here k is in the reciprocal axes of the conventional cell.", "Its Ce comes out tetravalent, with no moment, which is doubtful in a compound without N, O, F or Cl: in our tests Ce was trivalent in all 30 such compounds that had a gap and a measured structure, though most of their formulas ask for that. So the real crystal, if it exists, may have moments on Ce, and then a narrower gap or none, whatever the method's usual error."]}, "run_times": {"relaxation_and_ground_state": ["The learned potential PET-MAD, first guess at the structure, which DFT may not use (12 atoms): 12 s on 4 vCPUs (AMD EPYC).", "r²SCAN+rVV10 single point, 2 runs (12 atoms, 36 k-points, spin-polarised): 8 to 13 s each on 4 vCPUs.", "r²SCAN+rVV10 single point, 3 runs (12 atoms): from 9 s (192 k-points) to 15 s (150 k-points) on 16 vCPUs (Intel Xeon), summing to 38 s.", "r²SCAN+rVV10 relaxation, 3 runs (12 atoms): from 6 s (36 k-points, 2 steps) to 46 s (80 k-points, 7 steps) on 16 vCPUs (Intel Xeon), summing to 69 s.", "r²SCAN+rVV10 single point with band energies, 2 runs (12 atoms, 80 k-points): 7 s (bands at 26 k-points) and 19 s (bands at 139 k-points) on 16 vCPUs (Intel Xeon).", "r²SCAN+rVV10 single point with band energies (12 atoms, 80 k-points, bands at 10 k-points): 19 s on 4 vCPUs (Intel Xeon).", "Together these used 39 vCPU-minutes."]}}